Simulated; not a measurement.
{"formula": "CsBa2Mn2F11", "space_group": "I4/mmm", "property": "altermagnetism and spin splitting", "method": {"name": "r²SCAN+U (U = 1.7 eV on Mn)", "program": "dft", "known_error": "Its classing of a given order agreed with a second analysis for all 137 antiferromagnets in our tests, so it is as sure as the calculated order and structure."}, "notes": ["In the calculated order, spins are opposed in all of the Mn–Mn pairs at 4.04 Å and in none at 5.77 Å. The real crystal's pattern can be another.", "The remaining notes are on the crystal's structure and ground state.", "In our tests on five chlorides and bromides, the gap in r²SCAN with a U was up to 1.5 eV too narrow. We have tested no fluoride, whose gap may be several eV too narrow.", "r²SCAN+U can choose the wrong magnetic order, or give one to a crystal that really has none."], "values": {"is_altermagnet": false, "largest_spin_moment_within_a_sphere_μB": 3.29}, "structure": {"cell": {"a": 5.772, "c": 16.576}, "sites": [["Cs", "2a", 0, 0, 0], ["Ba", "4d", 0, 0.5, 0.25], ["Mn", "4e", 0, 0, 0.3781], ["F", "2b", 0, 0, 0.5], ["F", "4e", 0, 0, 0.2488], ["F", "16m", 0.2275, 0.2275, 0.3662]], "relaxed_in": "r²SCAN+U (U = 1.7 eV on Mn)", "starting_structure": "a calculated one, made by putting other elements into a structure from the Materials Project or the Crystallography Open Database and relaxing it with the learned potential PET-OMat"}, "ground_state": {"method": "r²SCAN+U", "program": "dft", "energy_above_hull_meV_per_atom": 8, "magnetic_order": "antiferromagnetic"}, "notes_on_the_results": {"notes": ["It isn't an altermagnet, since a translation takes one spin's atoms to the other's, which makes the two spins' bands the same at every k-point. None of the orders that were searched is one."]}}